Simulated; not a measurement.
{"formula": "Ca2LaRhPt2Pb3", "space_group": "Amm2", "property": "Bader charges", "method": {"name": "r²SCAN, with Bader's analysis of the density", "program": "our DFT code", "known_error": "In our tests on over 100 crystals, our DFT code's and VASP's mean charges of an element differed by 0.01 e in the median, and by about 0.3 e at most, in perchlorates, where our DFT code's match a calculation with all the electrons."}, "notes": ["A Bader charge is not an oxidation state: in a salt it's usually smaller, and in an alloy it also counts how the atoms share the space.", "Our own script averages the atoms' charges, and gives any maximum of the density on a bond between two like atoms of a non-metal or metalloid to those atoms.", "Electrons between the atoms, as in an electride, count as an atom's unless the density has a maximum there.", "The values leave out spin–orbit coupling."], "values": {"mean_charges_e": {"Ca": 1.4, "La": 1.52, "Rh": -0.86, "Pt": -1.46, "Pb": -0.18}, "mean_basin_volumes_Å3": {"Ca": 13.7, "La": 21.1, "Rh": 21.9, "Pt": 29.9, "Pb": 27.2}}, "structure": {"cell": {"a": 3.944, "b": 13.571, "c": 7.912}, "sites": [["Ca", "4d", 0, 0.2023, 0], ["La", "2a", 0, 0, 0.3856], ["Rh", "2a", 0, 0, 0.7885], ["Pt", "4e", 0.5, 0.1624, 0.3012], ["Pb", "2b", 0.5, 0, 0.0432], ["Pb", "4e", 0.5, 0.1347, 0.672]], "relaxed_in": "r²SCAN", "starting_structure": "a calculated one from the Open Quantum Materials Database"}, "ground_state": {"method": "r²SCAN", "program": "our DFT code", "energy_above_hull_meV_per_atom": 0, "magnetic_order": "none"}, "run_times": {"this_property": ["Our DFT code, r²SCAN single point with Bader charges (9 atoms, 420 k-points): 87 s on 4 vCPUs (Intel Xeon)."]}}